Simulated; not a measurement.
{"material": "amorphous Si₅₅Al₄₅ oxide", "family": "silicate glasses and oxynitrides", "design": {"base": "Si", "second": "Al", "second_percent": 45, "third": null, "third_percent": 0, "fourth": null, "fourth_percent": 0, "nitrogen": 0}, "nominal_atomic_percent": {"Al": 16.22, "O": 63.96, "Si": 19.82}, "method": "One cell of this glass, which learned potentials quenched from the melt and DFT then relaxed. One cell's values scatter about the glass's. Springs kept the hot anions from pairing. So fast a quench leaves more disorder than a real glass has, and the composition may really crystallise or unmix. VASP then calculated the cells in r²SCAN+rVV10 at one k-point, without spin. A cell counts as relaxed if no force is over 0.15 eV/Å. A learned potential proposes how the ions follow a strain or a field, and directions in which it slides are pinned. That can leave one cell's modulus a fifth too high. The moduli are Voigt's averages, an upper bound. Neighbours are counted within 1.32 times the cation's usual distance to its three nearest anions, and their means are over the cations. The mean bond length averages each kind of bond's median. The formation energy is from the elements' crystals and molecules, whose runs had their own cutoff and k-meshes, with no correction. The electrons' responses are plain r²SCAN's. The spectrum is of independent electrons on a finer mesh, with the empty bands raised by HSE06's shift. Tauc's line is fitted where α is 30,000 to 200,000 per cm, and no gap is given where it ends well below the cells' lowest transitions. The index is at 633 nm, from ε∞ in a finite field, with that spectrum's dispersion.", "check_against_measurements": {"summary": "Against measurements on dense films and bulk glasses of oxides and oxynitrides, this method's mean error, and its root-mean-square error in a change, were: density 1% low and 5% (45 cases); Young's modulus 18% low and 21% (29 cases); index 1% high and 3% (34 cases); dielectric constant κ 3% low and 37% (76 cases); Tauc gap 13% low and 23% (31 cases, and 1 with no value). Over amorphous materials of all sorts, they were 1% high and 2% for 50 bond lengths, and 1% high and 13% for 53 coordination numbers. No formation energy or thermal conductivity was compared.", "properties": {"density": {"bar": "met", "least_change_taken_as_resolved": "12%"}, "Young's modulus": {"bar": "missed, with an error in a change of 21% (23% among films), against a bar of 11% and 64% for predicting no change", "least_change_taken_as_resolved": "26%"}, "refractive index": {"bar": "missed, with an error in a change of 4.1% among films, against a bar of 3.5% and 19% for predicting no change", "least_change_taken_as_resolved": "7%"}, "dielectric constant κ": {"bar": "missed, with an error in a change of 37% (45% among films), against a bar of 15% and 90% for predicting no change", "least_change_taken_as_resolved": "57%"}, "Tauc gap": {"bar": "missed, with an error in a change of 23%, against a bar of 9% and 39% for predicting no change", "least_change_taken_as_resolved": "26%"}, "mean bond length": {"bar": "missed, with an error in a change of 2.7% among films, against a bar of 2% and 22% for predicting no change", "least_change_taken_as_resolved": "4%"}, "mean coordination number": {"bar": "missed, with an error in a change of 13% (15% among films), against a bar of 10% and 69% for predicting no change", "least_change_taken_as_resolved": "17%"}}}, "atoms_in_the_cell": {"Al": 16, "O": 64, "Si": 20}, "density_g_per_cm3": 2.57, "youngs_modulus_gpa": 79.966, "mean_coordination": 4.167, "mean_bond_length_angstrom": 1.699, "formation_energy_ev_per_atom": -2.996, "static_dielectric_constant": 5.25, "refractive_index": 1.549, "tauc_gap_ev": 6.32, "bulk_modulus_gpa": 57.487, "shear_modulus_gpa": 31.529, "electronic_dielectric_constant": 2.37, "hse06_gap_between_levels_at_gamma_ev": 5.581, "failures": [], "structure_from_the_learned_potential": {"cubic_cell_side_angstrom": 10.963, "positions_angstrom": {"Al": [[10.789, 10.345, 9.991], [3.677, 2.585, 8.688], [7.665, 6.853, 2.823], [6.806, 7.698, 5.851], [1.84, 1.364, 10.406], [1.483, 4.031, 3.231], [4.788, 0.799, 4.391], [2.551, 4.348, 0.167], [4.688, 8.316, 8.666], [1.802, 0.988, 3.855], [5.252, 3.068, 6.541], [3.403, 1.9, 1.919], [8.298, 9.99, 9.074], [10.619, 0.262, 7.015], [10.192, 5.518, 10.241], [3.024, 6.459, 1.679]], "O": [[10.816, 4.404, 3.631], [7.016, 10.384, 0.914], [10.21, 3.899, 8.687], [6.308, 4.336, 6.07], [3.806, 5.715, 0.289], [1.831, 2.367, 2.764], [7.223, 3.155, 3.905], [4.497, 2.413, 5.044], [9.133, 10.678, 2.341], [9.138, 9.837, 10.713], [4.773, 0.498, 0.865], [3.817, 4.141, 9.532], [4.005, 8.469, 4.88], [6.307, 7.351, 4.122], [5.316, 9.494, 2.803], [3.47, 0.595, 3.26], [2.499, 4.233, 4.669], [0.197, 0.975, 10.448], [0.986, 4.726, 10.185], [3.319, 9.112, 7.559], [7.179, 3.083, 1.283], [9.893, 8.925, 4.15], [4.212, 7.028, 2.711], [4.821, 6.659, 9.028], [4.721, 10.774, 5.815], [10.849, 6.171, 5.592], [2.142, 4.914, 1.848], [1.132, 9.325, 9.31], [9.826, 10.592, 8.482], [2.457, 10.882, 0.375], [0.253, 6.844, 2.972], [6.219, 4.803, 10.397], [5.508, 8.407, 6.993], [10.664, 1.976, 7.188], [7.028, 5.639, 1.785], [6.871, 1.889, 6.214], [6.985, 0.032, 8.458], [8.189, 2.356, 8.386], [5.483, 2.297, 8.172], [1.246, 4.971, 7.538], [7.543, 9.198, 5.435], [3.548, 0.952, 9.416], [1.811, 2.619, 8.893], [4.56, 9.451, 9.981], [0.612, 10.827, 3.566], [9.687, 8.454, 6.715], [1.113, 10.276, 6.828], [6.155, 0.961, 3.039], [8.897, 3.62, 6.179], [10.096, 6.461, 8.267], [8.809, 6.194, 3.925], [1.369, 7.572, 7.31], [7.768, 6.644, 6.809], [8.106, 8.228, 1.845], [10.512, 6.838, 0.321], [4.78, 2.959, 2.352], [8.057, 8.29, 8.808], [2.731, 2.606, 0.404], [1.947, 7.635, 1.125], [9.467, 10.947, 5.764], [1.997, 1.675, 5.442], [3.522, 3.309, 7.011], [10.865, 9.078, 1.664], [8.772, 4.766, 10.838]], "Si": [[9.124, 9.417, 5.489], [10.379, 5.9, 4.022], [5.819, 10.729, 1.889], [0.893, 3.929, 8.722], [7.361, 4.609, 0.607], [8.835, 7.452, 7.684], [8.453, 9.668, 1.25], [4.927, 8.097, 3.578], [9.468, 2.932, 7.567], [6.342, 2.698, 2.604], [10.432, 9.925, 2.995], [6.915, 1.511, 7.879], [0.398, 7.53, 1.492], [3.86, 10.769, 10.573], [4.792, 5.389, 9.992], [4.334, 9.295, 6.225], [7.462, 3.369, 5.491], [1.583, 9.107, 7.792], [0.411, 6.308, 7.084], [2.928, 2.963, 5.501]]}}, "structure_relaxed_by_dft": {"cubic_cell_side_angstrom": 10.923, "positions_angstrom": {"Al": [[10.723, 10.312, 9.968], [3.672, 2.562, 8.659], [7.598, 6.815, 2.811], [6.781, 7.664, 5.82], [1.832, 1.337, 10.378], [1.453, 4.004, 3.215], [4.793, 0.826, 4.415], [2.56, 4.312, 0.161], [4.713, 8.291, 8.658], [1.808, 0.968, 3.858], [5.23, 3.106, 6.525], [3.414, 1.904, 1.932], [8.256, 9.95, 9.029], [10.597, 0.279, 6.993], [10.156, 5.453, 10.143], [2.994, 6.422, 1.66]], "O": [[10.742, 4.363, 3.613], [6.965, 10.367, 0.928], [10.174, 3.91, 8.687], [6.286, 4.373, 6.041], [3.845, 5.658, 0.331], [1.831, 2.346, 2.769], [7.224, 3.185, 3.886], [4.475, 2.442, 5.038], [9.097, 10.631, 2.336], [9.074, 9.806, 10.668], [4.722, 0.527, 0.908], [3.798, 4.117, 9.509], [3.977, 8.471, 4.906], [6.253, 7.314, 4.108], [5.288, 9.473, 2.827], [3.483, 0.605, 3.283], [2.452, 4.239, 4.659], [0.182, 0.983, 10.414], [1.017, 4.706, 10.127], [3.323, 9.089, 7.588], [7.162, 3.032, 1.261], [9.877, 8.877, 4.127], [4.117, 7.039, 2.732], [4.802, 6.631, 9.008], [4.726, 10.774, 5.848], [10.833, 6.174, 5.528], [2.117, 4.878, 1.832], [1.084, 9.267, 9.291], [9.778, 10.572, 8.445], [2.433, 10.788, 0.349], [0.216, 6.79, 2.887], [6.229, 4.751, 10.321], [5.512, 8.389, 6.987], [10.645, 1.998, 7.184], [6.988, 5.589, 1.766], [6.846, 1.92, 6.184], [6.943, 0.024, 8.403], [8.16, 2.352, 8.365], [5.463, 2.312, 8.142], [1.233, 4.922, 7.468], [7.522, 9.163, 5.396], [3.567, 0.936, 9.387], [1.815, 2.578, 8.859], [4.607, 9.412, 9.984], [0.654, 10.747, 3.515], [9.66, 8.434, 6.692], [1.127, 10.246, 6.819], [6.141, 0.98, 3.064], [8.878, 3.648, 6.176], [10.073, 6.426, 8.208], [8.746, 6.17, 3.919], [1.397, 7.532, 7.274], [7.749, 6.609, 6.768], [8.039, 8.193, 1.842], [10.431, 6.816, 0.226], [4.77, 2.983, 2.361], [8.021, 8.248, 8.777], [2.724, 2.572, 0.414], [1.918, 7.56, 1.025], [9.459, 10.922, 5.729], [1.983, 1.672, 5.442], [3.501, 3.326, 7.001], [10.811, 9.028, 1.61], [8.772, 4.692, 10.808]], "Si": [[9.104, 9.391, 5.455], [10.32, 5.873, 3.98], [5.783, 10.71, 1.917], [0.909, 3.894, 8.675], [7.35, 4.556, 0.591], [8.81, 7.42, 7.651], [8.396, 9.632, 1.245], [4.873, 8.081, 3.592], [9.435, 2.944, 7.558], [6.332, 2.708, 2.604], [10.408, 9.868, 2.957], [6.885, 1.512, 7.843], [0.369, 7.477, 1.405], [3.859, 10.717, 10.55], [4.794, 5.354, 9.964], [4.327, 9.291, 6.248], [7.446, 3.405, 5.472], [1.581, 9.065, 7.784], [0.425, 6.282, 7.025], [2.9, 2.976, 5.494]]}}, "run_times": ["melt and quench on the learned potential PET-MAD-S 1.6 (with VASP's single points, to correct its pressure), 4 runs (100 atoms): 6,593 to 6,959 s each on 4 vCPUs (AMD EPYC).", "r²SCAN+rVV10 relaxation in VASP, 6 runs (97 to 100 atoms): 195 to 468 s each on 16 vCPUs (AMD EPYC, Intel Xeon).", "r²SCAN response to a field in VASP, 4 runs (97 to 100 atoms): 554 to 1,346 s each on 16 vCPUs (AMD EPYC, Intel Xeon).", "r²SCAN response to a field in VASP (again, by damped steps, as the Born charges had missed their sum rule), 4 runs (97 to 100 atoms): 1,381 to 2,627 s each on 16 vCPUs (AMD EPYC).", "r²SCAN+rVV10 force constants in VASP, 4 runs (97 to 100 atoms): 452 to 737 s each on 16 vCPUs (AMD EPYC).", "r²SCAN+rVV10 elastic constants in VASP, 6 runs (97 to 100 atoms): 549 to 1,027 s each on 16 vCPUs (AMD EPYC, Intel Xeon).", "HSE06 levels in VASP, 4 runs (97 to 100 atoms): 92 to 136 s each on 16 vCPUs (AMD EPYC, Intel Xeon).", "r²SCAN optical spectrum in VASP, 4 runs (97 to 100 atoms): 300 to 641 s each on 16 vCPUs (Intel Xeon).", "melt and quench on the learned potential PET-MAD-S 1.6, 2 runs (97 atoms): 6,291 to 6,544 s each on 4 vCPUs (AMD EPYC)."]}